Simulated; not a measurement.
{"formula": "Y6Ru5Rh", "space_group": "Immm", "property": "electric field gradients and quadrupole couplings", "method": {"name": "r²SCAN", "program": "dft", "known_error": "In our tests on 74 crystals, 83 quadrupole couplings of various elements lay typically 10% from the measured ones, and within 25% four times in five, though small ones can be far off."}, "caution": "Some of these results are doubtful; see the notes after them.", "values": {"sites": null}, "structure": {"cell": {"a": 4.804, "b": 6.784, "c": 14.403}, "sites": [["Y", "4g", 0, 0.2479, 0], ["Y", "8l", 0, 0.2511, 0.3325], ["Ru", "2b", 0, 0.5, 0.5], ["Ru", "4i", 0, 0, 0.166], ["Ru", "4j", 0.5, 0, 0.3336], ["Rh", "2c", 0.5, 0.5, 0]], "relaxed_in": "r²SCAN", "starting_structure": "a guess, made by putting other elements into another crystal's structure, and relaxing or resizing it with learned potentials"}, "ground_state": {"method": "r²SCAN", "program": "dft", "energy_above_hull_meV_per_atom": 18, "magnetic_order": "none"}, "notes_on_the_results": {"notes": ["The gradients are for atoms at rest. Vzz is the tensor's principal value of largest size, in 10²¹ V/m², and η its asymmetry. C_Q is the size of eQVzz/h, for ¹⁰¹Ru, which has spin 5/2 and Q = +460 mb (Stone, IAEA, INDC(NDS)-0833, 2021). A site's number counts its element's sites in the structure's order. None is given as a value, since a gradient at Ru didn't settle.", "At Ru1, Vzz = +2.17 along b and η = 0.30, so ¹⁰¹Ru has C_Q = 24.1 MHz and its highest NQR line at 7.10 MHz.", "The gradient at Ru2 didn't settle, since its Vzz of about −0.07 changes by 0.18 on a coarser mesh of k-points.", "At Ru3, Vzz = −1.08 along b and η = 0.46, so ¹⁰¹Ru has C_Q = 12.0 MHz and its highest NQR line at 3.48 MHz. A coarser mesh of k-points changes it by 19%.", "By Löwdin's projections, Ru1's d orbitals hold 7.57 electrons, and dxy + dx²−y² − (dxz + dyz)/2 − dz² is −0.02, with z along the axis of Vzz; Ru3's d orbitals hold 7.59 electrons, and dxy + dx²−y² − (dxz + dyz)/2 − dz² is +0.01, with z along the axis of Vzz. These counts move charge from anions to cations, so they compare only between sites with like neighbours, and to about 0.03 electron. A positive imbalance makes Vzz more positive, but uneven p orbitals, which aren't counted, often outweigh it.", "Vzz at other sites: Y1 −0.16, Y2 −0.31, Rh −0.10 (with η = 0.84, so of unsure sign). Vzz at Y and Rh is unsure, since it changes much with the k-points.", "At another element's site that isn't called unsure, a coarser mesh of k-points may change the gradient by up to a quarter, or by 0.04 × 10²¹ V/m² where it is small."]}, "run_times": {"this_property": ["r²SCAN single point with electric field gradients, 2 runs (12 atoms): 12 s (432 k-points) and 22 s (960 k-points) on 16 vCPUs (AMD EPYC).", "r²SCAN single point (12 atoms, 432 k-points): 20 s on 16 vCPUs (AMD EPYC).", "Together these used 14 vCPU-minutes."]}}